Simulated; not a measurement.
{"formula": "Ir3Cu2", "space_group": "R-3m", "property": "electric field gradients and quadrupole couplings", "method": {"name": "r²SCAN", "program": "dft", "known_error": "These runs use the DFT code's usual PAW data, as the ground state did."}, "notes": ["The gradients are for atoms at rest. Vzz is the tensor's principal value of largest size. A coupling is the size of eQVzz/h, for the isotope's tabulated quadrupole moment Q (Stone, IAEA, INDC(NDS)-0833, 2021). A site's number counts its element's sites in the structure's order.", "Spin–orbit coupling is left out, which can move the gradients at and beside Ir. In our tests it moved some heavy elements' by next to nothing, and Bi's in Bi₂Se₃ by over half.", "The gradients are those of the magnetic state, whose order, uneven filling of the orbitals or slight distortion can give a site a gradient or an asymmetry that the structure's symmetry forbids. Where it makes a site's atoms differ, the largest is given. An NQR line leaves out the hyperfine field of that order, which would split it.", "The remaining notes are on the crystal's structure and ground state.", "The magnetic orders were compared without spin–orbit coupling, which is strong on Ir, and can change which is lowest."], "caution": "Some of these results are doubtful; see the notes after them.", "structure": {"cell": {"a": 2.686, "c": 32.04}, "sites": [["Ir", "3a", 0, 0, 0], ["Ir", "6c", 0, 0, 0.2007], ["Cu", "6c", 0, 0, 0.3993]], "relaxed_in": "r²SCAN", "starting_structure": "a calculated one from the Alexandria database"}, "values": {"sites": {"Ir1": {"Vzz_1e21_V_per_m2": 7.53, "asymmetry": 0.0, "Vzz_axis": "along c", "isotope": "191Ir", "quadrupole_coupling_size_MHz": 149, "highest_NQR_line_MHz": 74.3}, "Ir2": {"Vzz_1e21_V_per_m2": 2.71, "asymmetry": 0.0, "Vzz_axis": "along c", "isotope": "191Ir", "quadrupole_coupling_size_MHz": 53.5, "highest_NQR_line_MHz": 26.7}, "Cu": {"Vzz_1e21_V_per_m2": -2.34, "asymmetry": 0.0, "isotope": "63Cu", "quadrupole_coupling_size_MHz": 12.4, "highest_NQR_line_MHz": 6.22}}}, "ground_state": {"method": "r²SCAN", "program": "dft", "energy_above_hull_meV_per_atom": 73, "magnetic_order": "antiferromagnetic", "kind_of_order_is_decided_in_this_method": false}, "notes_on_the_results": {"notes": ["At Ir2, a coarser mesh of k-points changes the gradient by 17%.", "By Löwdin's projections in the DFT code, Ir1's d orbitals hold 8.04 electrons, and dxy + dx²−y² − (dxz + dyz)/2 − dz² is −0.29, with z along the axis of Vzz; Ir2's d orbitals hold 7.92 electrons, and dxy + dx²−y² − (dxz + dyz)/2 − dz² is −0.12, with z along the axis of Vzz. These counts move charge from anions to cations, so they compare only between sites with like neighbours, and to about 0.03 electron. A positive imbalance makes Vzz more positive, but uneven p orbitals, which aren't counted, often outweigh it.", "The gradient at Ir1 and Ir2 is less sure than the known error says.", "At Cu, a coarser mesh of k-points may change the gradient by up to a quarter, or by 0.04 × 10²¹ V/m² where it is small.", "The remaining notes are on the crystal's structure and ground state.", "The magnetic order is undecided, since the lowest states are too close to rank with confidence. DFT often gives a metal weak moments that the real one lacks, so this one's may not be real."]}, "run_times": {"this_property": ["r²SCAN single point with electric field gradients (10 atoms, 3,267 k-points, spin-polarised): 1.9 min on 16 vCPUs (Intel Xeon).", "r²SCAN single point with electric field gradients on a coarser k-mesh as a check (10 atoms, 1,444 k-points, spin-polarised): 80 s on 16 vCPUs (Intel Xeon).", "r²SCAN single point (10 atoms, 784 k-points, spin-polarised): 20 s on 16 vCPUs (Intel Xeon).", "Together these used 57 vCPU-minutes."]}}